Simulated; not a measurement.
{"film": "amorphous Zn₂SiO₄", "gas": "CH₃OH", "bond": "Zn–O", "reaction": "Zn–O + CH₃OH → Zn–OCH₃ + H–O", "method": "Plane-wave PAW DFT in VASP 6.6.1, at Γ, in fixed periodic cells with one molecule and no spin. The learned potential PET-MAD, with D3(BJ), proposed paths from each bond's roomiest sides, chose the bonds that DFT repeats, and chose the optimiser's steps. r²SCAN+rVV10 converged every minimum and saddle on its own forces at 400 eV, and relaxed down both sides of each saddle. Vibrations, and the energies that an outcome or a doubt quotes, are also at those settings. The other energies are single points at those structures, at 600 eV and with harder PAW datasets for most non-metals, in r²SCAN+rVV10, r²SCAN, rev-vdW-DF2 and PBE0-D3(BJ), of which the last three may prefer other structures. The top and the products were also tried as a triplet and with opposed spins, in r²SCAN+rVV10.", "cells": "The film is modelled by 5 periodic cells, with no surface, which were chosen from 8 for a low energy and a wide gap. They were quenched from the melt, with springs to keep hot anions from pairing: 5 by the learned potential NEP89, under 1 GPa, at a median of about 8 K/ps. The learned potential PET-MAD-S 1.6 then annealed each briefly and kept whichever of 320 or more local disturbances lowered it, and r²SCAN+rVV10 relaxed it to zero stress. This record uses 3 of them, with their atoms relaxed again in VASP.", "atoms_in_a_cell": {"O": 64, "Si": 16, "Zn": 32}, "check_against_measurements": "These reactions missed our check against the literature, which is thin, and covers only H₂O and H₂ at Si–O, Ge–O, Si–Si and Si–N. With zero-point energies, r²SCAN+rVV10's lowest energies of reaction were 0.5 to 1.6 eV under four measured enthalpies, in silica, a sodium silicate and amorphous silicon, with one sign right. That mean error of 1.1 eV, or 530% of their size, misses both our first mark of 35% and the looser 0.3 eV that replaced it. Looking afterwards, we found each measured value between our lowest and typical ones, so these quickly made cells' most strained bonds are probably weaker than those that such measurements see. Only two of three measured orders were right, as H₂ came out harder to free from silicon than from its nitride. Two barriers met their mark of 25% on average, which says little: H₂'s release from silicon was 36% too high, and SiO₂'s typical barrier for H₂O matched a value that a model only extrapolates from the growth of cracks.", "known_errors": "In 14 such reactions of small molecules, all four functionals put the top too low against CCSD(T), by 0.16 to 0.23 eV on average (12 to 18%). So their agreement doesn't bound the error, and a rate may be 10³ to 10⁴ times too high at 25 °C, though tunnelling would raise the true one. Their energies of reaction were 0.03 to 0.05 eV off (4 to 8%). At 26 bonds in films, none of them a sulphide or selenide, our second DFT code agreed in r²SCAN+rVV10 to about 0.01 eV (1 to 2%). So did a 2×2×2 mesh, but for In₂O₃ and silicon's Si–Si, where it was 0.05 to 0.08 eV higher (3 to 13%). The search can miss the molecule's lowest pose near a bond, which leaves a barrier too low. The rest is by the learned potential. In a cell twice as wide, tops moved by 0.05 eV on average (3%) and products by 0.08 eV (13%), mostly down. The choice of random bonds leaves a typical value unsure by about 0.2 eV (11% of a top, and 27% of an energy of reaction), and a lowest value depends on these cells' few most strained bonds. The search is less sure in a film with a metal. In three of six such cases, twice the effort found a top or products 0.3 to 0.4 eV lower (about half the lowest values' mean size). It moved medians by up to 0.4 eV (45% of their mean size) for H₂O, and by up to 1.9 eV (160%) for HBr in Al₂O₃, so a large molecule's typical values in a dense film mean little.", "definitions": "The molecule H–Y splits across one of the film's bonds M–X, to give M–Y and X–H. Here M is Zn, X is O, and Y is the molecule's O. At a metal, Y usually ends among several cations, of which M is only one and needn't be the nearest, so a film's different bonds can give much the same products. Energies over the free gas include the strain of making room in a cell of fixed volume, which a surface would spare, and which can outweigh the bonds' own energies in a dense film or for a large molecule. The molecule reacts alone, inside the film. A second molecule, a surface, a charge or a radical can lower the barrier greatly. Other reactions, as where H goes to an atom that isn't bonded to M, weren't searched, and may be easier or end lower. These products too may lie lower once they have moved further apart. The top is the path's highest saddle, and the barrier counts from the lowest minimum found before it, which is usually the intact molecule near the bond or bound to M. Its way through the film to that minimum isn't included, and may be the slower step. The potential also proposed other forms of the molecule and of the products near the path's two ends, and the ways between those and the path weren't followed. The energy of reaction is that of the products' lowest form found. Where the film relaxed lower once the gas was taken away, energies count from that. Rates are for one bond, by harmonic transition-state theory, with no tunnelling or back reaction. Only the molecule, M, X and X's own H vibrate, none more softly than 60 cm⁻¹. A prefactor goes with the barrier as given, and so holds the zero-point term. The rate at 1 bar is the rate once there times the chance that a molecule is there, in equilibrium with an ideal gas, and free energies have each gas at 1 bar. The film needn't last at these temperatures.", "search": "The cells have 352 such bonds. The potential searched 24 at random, and 24 more whose tops or products were their cell's lowest in a quicker look at the rest. At the random ones it found a saddle at 14, the molecule falling apart once it was put there at 3, the molecule splitting at another bond first at 3, products that didn't last at 3 and no path at 1. Those counts aren't DFT's.", "summary_eV": {"the barrier at the bond with the lowest top": {"r²SCAN+rVV10": 0.44, "r²SCAN": 0.43, "rev-vdW-DF2": 0.5, "PBE0-D3(BJ)": 0.43, "note": "Of the 6 bonds studied, the molecule splits at another bond first at 1. "}, "a typical top over the free gas": {"r²SCAN+rVV10": 2.36, "r²SCAN": 2.89, "rev-vdW-DF2": 2.8, "PBE0-D3(BJ)": 2.52, "note": "It's over 3 bonds. A doubt at one of them: The path's own end is only 0.03 eV under its top, so the way on to the products' lowest form may pass higher. A doubt at one of them: With the gas taken from the path's start, the film relaxes to a form 0.63 eV over its first, so energies over the bare film may be too high by as much, and the barrier off by as much. A doubt at one of them: With the gas taken from the path's start, the film relaxes to a form 0.53 eV over its first, so energies over the bare film may be too high by as much, and the barrier off by as much."}, "a typical barrier": {"note": "None is given at a metal, where it would mostly measure dragging a bound molecule from another cation to a crowded bond."}, "a typical energy of reaction": {"r²SCAN+rVV10": 1.92, "r²SCAN": 2.45, "rev-vdW-DF2": 2.41, "PBE0-D3(BJ)": 2.07, "note": "It's over 3 bonds. A doubt at one of them: With the gas taken from the path's start, the film relaxes to a form 0.63 eV over its first, so energies over the bare film may be too high by as much, and the barrier off by as much. A doubt at one of them: With the gas taken from the path's start, the film relaxes to a form 0.53 eV over its first, so energies over the bare film may be too high by as much, and the barrier off by as much."}}, "methods_agree_on": {"the sign of the lowest energy of reaction": true, "the sign of a typical energy of reaction": true, "the order of the bonds' tops": true, "the order of their energies of reaction": true}, "bonds": [{"cell": 2, "atoms_M_and_X": [82, 13], "chosen_for": "being typical", "outcome": "The path has one saddle. The barrier counts from another minimum of the molecule's, which lies 0.37 eV under the path's start. The molecule rests on another atom than M, and the barrier includes its move from there, where it may split more easily. The products' lowest form is 0.21 eV under the path's own end.", "over_the_free_gas_and_the_bare_film_eV": {"before the top": {"r²SCAN+rVV10": 1.29, "r²SCAN": 1.79, "rev-vdW-DF2": 1.9, "PBE0-D3(BJ)": 1.35}, "top": {"r²SCAN+rVV10": 2.11, "r²SCAN": 2.64, "rev-vdW-DF2": 2.63, "PBE0-D3(BJ)": 2.26}, "products": {"r²SCAN+rVV10": 1.86, "r²SCAN": 2.4, "rev-vdW-DF2": 2.35, "PBE0-D3(BJ)": 2.03}}, "barrier_eV": {"r²SCAN+rVV10": 0.82, "r²SCAN": 0.84, "rev-vdW-DF2": 0.73, "PBE0-D3(BJ)": 0.92}, "r²SCAN+rVV10": {"zero-point_energies_to_add_eV": {"before the top": 0.12, "top": 0.01, "products": 0.08}, "top's_imaginary_wavenumber_with_the_rest_of_the_film_held_per_cm": 143, "bare_film": {"M's_neighbours_Å": "O 1.93, O 1.93, O 2.03, O 2.11", "X's_neighbours_Å": "Si 1.62, Zn 1.97, Zn 2.11, Zn 2.29", "angles_at_X_from_M_degrees": [83, 85, 125], "distances_Å": {"M–X": 2.11}, "Bader_charges": {"M": 1.39, "X": -1.49}, "gap_at_Γ_eV": {"r²SCAN+rVV10": 2.75, "PBE0-D3(BJ)": 4.85}}, "before the top": {"distances_Å": {"M–X": 2.12, "M–Y": 3.76, "Y–H": 1.03, "X–H": 4.4}, "Bader_charges": {"M": 1.41, "X": -1.5, "Y": -1.24, "H": 0.67}, "Y's_neighbours_Å": "H 1.03, C 1.44, Zn 2.04, Zn 2.05", "other_bonds_changed": {"made": {"O–Zn": 9, "Zn–O(Y)": 2}, "parted": {"O–Zn": 6}}, "gap_at_Γ_eV": {"r²SCAN+rVV10": 2.95, "PBE0-D3(BJ)": 5.08}}, "top": {"distances_Å": {"M–X": 2.82, "M–Y": 2.05, "Y–H": 1.27, "X–H": 1.13}, "Bader_charges": {"M": 1.4, "X": -1.49, "Y": -1.23, "H": 0.63}, "other_bonds_changed": {"made": {"O–Zn": 8, "Zn–O(Y)": 1}, "parted": {"O–Zn": 6}}, "gap_at_Γ_eV": {"r²SCAN+rVV10": 2.93, "PBE0-D3(BJ)": 5.02}}, "products": {"distances_Å": {"M–X": 2.63, "M–Y": 1.97, "Y–H": 3.18, "X–H": 1.0}, "Bader_charges": {"M": 1.4, "X": -1.5, "Y": -1.24, "H": 0.67}, "Y's_neighbours_Å": "C 1.38, Zn 1.97, Zn 1.97", "other_bonds_changed": {"made": {"O–Zn": 8, "Zn–O(Y)": 1}, "parted": {"O–Zn": 7, "O(X)–Zn": 1}}, "gap_at_Γ_eV": {"r²SCAN+rVV10": 2.79, "PBE0-D3(BJ)": 4.83}}, "atoms_about_M_at_the_top_Å": "Zn(M) 0.00 0.00 0.00; O 0.82 0.18 1.75; O -0.59 -1.27 -1.43; O(Y) 0.12 2.04 -0.06; O -2.09 0.56 -0.15; H(H) -0.39 1.78 -1.20; O 1.78 0.17 -1.32; O -0.85 -1.93 1.58; H -1.18 1.84 1.56; O(X) -0.25 1.60 -2.31; C -0.58 2.58 1.03; Zn 0.79 -0.43 -2.96; Zn 1.71 2.17 -1.40; H 0.13 3.02 1.74; H -1.32 3.32 0.67; Si -0.85 3.00 -2.89; O 2.66 3.54 -0.33; O -0.63 -0.48 -4.40; O -1.80 3.76 -1.80; O 0.54 5.00 0.18; O 0.36 4.09 -3.06; O -1.59 2.72 -4.29", "rates": {"25 °C": {"log10_prefactor_per_s": 14.6, "log10_rate_once_there_per_s": 0.8, "log10_rate_at_1_bar_per_s": -32.8, "its_range_over_the_methods": [-41.8, -32.8], "free_energy_of_reaction_eV": 2.51}, "400 °C": {"log10_prefactor_per_s": 13.6, "log10_rate_once_there_per_s": 7.5, "log10_rate_at_1_bar_per_s": -13.1, "its_range_over_the_methods": [-17.0, -13.1], "free_energy_of_reaction_eV": 3.27}, "900 °C": {"log10_prefactor_per_s": 13.4, "log10_rate_once_there_per_s": 9.9, "log10_rate_at_1_bar_per_s": -6.2, "its_range_over_the_methods": [-8.4, -6.2], "free_energy_of_reaction_eV": 4.23}}}, "doubts": ["Some of these results are doubtful; see the notes after them."], "notes_on_the_results": {"doubts": ["The path's own end is only 0.03 eV under its top, so the way on to the products' lowest form may pass higher."]}}, {"cell": 2, "atoms_M_and_X": [85, 51], "chosen_for": "being typical", "outcome": "The path has one saddle. The barrier counts from another minimum of the molecule's, which lies 0.26 eV under the path's start. The molecule rests on another atom than M, and the barrier includes its move from there, where it may split more easily.", "over_the_free_gas_and_the_bare_film_eV": {"before the top": {"r²SCAN+rVV10": 0.97, "r²SCAN": 1.55, "rev-vdW-DF2": 1.24, "PBE0-D3(BJ)": 1.25}, "top": {"r²SCAN+rVV10": 2.7, "r²SCAN": 3.25, "rev-vdW-DF2": 3.06, "PBE0-D3(BJ)": 2.85}, "products": {"r²SCAN+rVV10": 1.95, "r²SCAN": 2.5, "rev-vdW-DF2": 2.44, "PBE0-D3(BJ)": 2.09}}, "barrier_eV": {"r²SCAN+rVV10": 1.73, "r²SCAN": 1.71, "rev-vdW-DF2": 1.82, "PBE0-D3(BJ)": 1.61}, "r²SCAN+rVV10": {"zero-point_energies_to_add_eV": {"before the top": 0.12, "top": -0.01, "products": 0.1}, "top's_imaginary_wavenumber_with_the_rest_of_the_film_held_per_cm": 740, "bare_film": {"M's_neighbours_Å": "O 1.94, O 1.94, O 2.00, O 2.01", "X's_neighbours_Å": "Si 1.65, Zn 2.00, Zn 2.01, Zn 2.30", "angles_at_X_from_M_degrees": [95, 123, 135], "distances_Å": {"M–X": 2.01}, "Bader_charges": {"M": 1.34, "X": -1.48}, "gap_at_Γ_eV": {"r²SCAN+rVV10": 2.75, "PBE0-D3(BJ)": 4.85}}, "before the top": {"distances_Å": {"M–X": 3.02, "M–Y": 3.14, "Y–H": 0.97, "X–H": 5.39}, "Bader_charges": {"M": 1.32, "X": -1.49, "Y": -1.22, "H": 0.64}, "Y's_neighbours_Å": "H 0.97, C 1.43, Zn 2.14", "other_bonds_changed": {"made": {"O–Zn(M)": 2, "O–Zn": 13, "O(X)–Zn": 1, "Zn–O(Y)": 1}, "parted": {"O–Zn": 10, "O–Zn(M)": 1}}, "gap_at_Γ_eV": {"r²SCAN+rVV10": 2.62, "PBE0-D3(BJ)": 4.7}}, "top": {"distances_Å": {"M–X": 3.0, "M–Y": 1.93, "Y–H": 1.25, "X–H": 1.21}, "Bader_charges": {"M": 1.32, "X": -1.48, "Y": -1.21, "H": 0.63}, "other_bonds_changed": {"made": {"O–Zn(M)": 1, "O–Zn": 1}, "parted": {"O–Zn": 2, "O–Zn(M)": 1}}, "gap_at_Γ_eV": {"r²SCAN+rVV10": 2.72, "PBE0-D3(BJ)": 4.8}}, "products": {"distances_Å": {"M–X": 3.07, "M–Y": 1.94, "Y–H": 2.93, "X–H": 1.03}, "Bader_charges": {"M": 1.32, "X": -1.5, "Y": -1.2, "H": 0.68}, "Y's_neighbours_Å": "C 1.42, Zn 1.94, Zn 2.09, Zn 2.16", "other_bonds_changed": {"made": {"O–Zn(M)": 1, "Zn–O(Y)": 1}, "parted": {"O–Zn": 3, "O–Zn(M)": 1}}, "gap_at_Γ_eV": {"r²SCAN+rVV10": 2.76, "PBE0-D3(BJ)": 4.84}}, "atoms_about_M_at_the_top_Å": "Zn(M) 0.00 0.00 0.00; O -0.34 0.90 1.64; O 1.78 -0.14 -0.66; O(Y) -1.04 -1.56 0.47; O -1.05 0.64 -1.54; H(H) -0.33 -1.74 1.49; Si 1.94 -1.59 -1.45; Zn 2.18 1.88 -0.40; C -2.46 -1.53 0.36; O 1.07 -2.68 -0.62; O(X) 0.57 -1.86 2.29; H -2.72 -1.37 -0.69; H -2.89 -0.74 0.97; Si -1.25 0.59 2.94; Zn -0.74 -3.41 -0.70; O -1.40 -2.37 -2.27; Zn 1.58 -3.24 1.16; O -2.24 -0.71 2.97; H -2.88 -2.49 0.68; Zn -1.84 -2.56 2.79; O -1.12 -3.87 1.38; Zn 2.69 -0.34 3.45; Si 0.74 -2.52 3.81; O -0.72 -2.69 4.45; O 1.76 -1.60 4.69; O 1.34 -4.01 3.50", "rates": {"25 °C": {"log10_prefactor_per_s": 14.6, "log10_rate_once_there_per_s": -14.6, "log10_rate_at_1_bar_per_s": -42.5, "its_range_over_the_methods": [-51.9, -42.5], "free_energy_of_reaction_eV": 2.63}, "400 °C": {"log10_prefactor_per_s": 13.5, "log10_rate_once_there_per_s": 0.5, "log10_rate_at_1_bar_per_s": -17.3, "its_range_over_the_methods": [-21.5, -17.3], "free_energy_of_reaction_eV": 3.4}, "900 °C": {"log10_prefactor_per_s": 13.1, "log10_rate_once_there_per_s": 5.7, "log10_rate_at_1_bar_per_s": -8.5, "its_range_over_the_methods": [-10.9, -8.5], "free_energy_of_reaction_eV": 4.38}}}, "doubts": ["Some of these results are doubtful; see the notes after them."], "notes_on_the_results": {"doubts": ["With the gas taken from the path's start, the film relaxes to a form 0.63 eV over its first, so energies over the bare film may be too high by as much, and the barrier off by as much."]}}, {"cell": 3, "atoms_M_and_X": [85, 6], "chosen_for": "being typical", "outcome": "The path has one saddle. With the rest of the film held, the reacting atoms have no unstable vibration at the top, so their softest stands in for it, and any rate is rougher. The products' lowest form is 0.08 eV under the path's own end. M and X are still bonded at the path's end, so any barrier to their parting isn't included.", "over_the_free_gas_and_the_bare_film_eV": {"before the top": {"r²SCAN": 1.2, "rev-vdW-DF2": 1.24, "PBE0-D3(BJ)": 0.81}, "top": {"r²SCAN+rVV10": 2.28, "r²SCAN": 2.78, "rev-vdW-DF2": 2.71, "PBE0-D3(BJ)": 2.45}, "products": {"r²SCAN+rVV10": 1.96, "r²SCAN": 2.46, "rev-vdW-DF2": 2.42, "PBE0-D3(BJ)": 2.09}}, "barrier_eV": {"r²SCAN": 1.58, "rev-vdW-DF2": 1.47, "PBE0-D3(BJ)": 1.64}, "r²SCAN+rVV10": {"zero-point_energies_to_add_eV": {"before the top": 0.1, "top": 0.05, "products": 0.08}, "bare_film": {"M's_neighbours_Å": "O 1.97, O 1.97, O 1.98, O 2.08", "X's_neighbours_Å": "Si 1.64, Zn 1.96, Zn 1.97", "angles_at_X_from_M_degrees": [117, 130], "distances_Å": {"M–X": 1.97}, "Bader_charges": {"M": 1.36, "X": -1.46}, "gap_at_Γ_eV": {"r²SCAN+rVV10": 2.74, "PBE0-D3(BJ)": 4.85}}, "before the top": {"distances_Å": {"M–X": 1.96, "M–Y": 2.12, "Y–H": 1.02, "X–H": 2.69}, "Bader_charges": {"M": 1.37, "X": -1.46, "Y": -1.25, "H": 0.66}, "Y's_neighbours_Å": "H 1.02, C 1.41, Zn 2.12", "other_bonds_changed": {"made": {"O–Zn": 9}, "parted": {"O–Zn": 6, "O–Zn(M)": 1}}, "gap_at_Γ_eV": {"r²SCAN+rVV10": 2.66, "PBE0-D3(BJ)": 4.78}}, "top": {"distances_Å": {"M–X": 2.96, "M–Y": 1.92, "Y–H": 2.92, "X–H": 0.98}, "Bader_charges": {"M": 1.32, "X": -1.45, "Y": -1.21, "H": 0.67}, "other_bonds_changed": {"made": {"O–Zn": 9}, "parted": {"O–Zn": 7}}, "gap_at_Γ_eV": {"r²SCAN+rVV10": 2.24, "PBE0-D3(BJ)": 4.25}}, "products": {"distances_Å": {"M–X": 3.18, "M–Y": 1.94, "Y–H": 3.1, "X–H": 0.99}, "Bader_charges": {"M": 1.36, "X": -1.45, "Y": -1.22, "H": 0.66}, "Y's_neighbours_Å": "C 1.38, Zn 1.90, Zn 1.94", "other_bonds_changed": {"made": {"O–Zn": 9, "Zn–O(Y)": 1}, "parted": {"O–Zn": 8}}, "gap_at_Γ_eV": {"r²SCAN+rVV10": 2.58, "PBE0-D3(BJ)": 4.65}}, "rates": {"25 °C": {"log10_prefactor_per_s": 13.1, "log10_rate_once_there_per_s": -13.5, "log10_rate_at_1_bar_per_s": -36.4, "its_range_over_the_methods": [-44.9, -36.4], "free_energy_of_reaction_eV": 2.61}, "400 °C": {"log10_prefactor_per_s": 12.8, "log10_rate_once_there_per_s": 1.0, "log10_rate_at_1_bar_per_s": -14.5, "its_range_over_the_methods": [-18.3, -14.5], "free_energy_of_reaction_eV": 3.34}, "900 °C": {"log10_prefactor_per_s": 12.7, "log10_rate_once_there_per_s": 6.0, "log10_rate_at_1_bar_per_s": -6.9, "its_range_over_the_methods": [-9.0, -6.9], "free_energy_of_reaction_eV": 4.28}}}, "doubts": ["Some of these results are doubtful; see the notes after them."], "notes_on_the_results": {"doubts": ["With the gas taken from the path's start, the film relaxes to a form 0.53 eV over its first, so energies over the bare film may be too high by as much, and the barrier off by as much."]}}, {"cell": 3, "atoms_M_and_X": [88, 20], "chosen_for": "a low top and low products", "outcome": "The path has one saddle. The barrier counts from another minimum of the molecule's, which lies 0.31 eV under the path's start.", "barrier_eV": {"r²SCAN+rVV10": 0.44, "r²SCAN": 0.43, "rev-vdW-DF2": 0.5, "PBE0-D3(BJ)": 0.43}, "r²SCAN+rVV10": {"zero-point_energies_to_add_eV": {"before the top": 0.11, "top": -0.05, "products": 0.07}, "top's_imaginary_wavenumber_with_the_rest_of_the_film_held_per_cm": 105, "bare_film": {"M's_neighbours_Å": "O 1.95, O 1.95, O 1.96, O 2.05", "X's_neighbours_Å": "Si 1.64, Zn 1.89, Zn 2.05", "angles_at_X_from_M_degrees": [121, 122], "distances_Å": {"M–X": 2.05}, "Bader_charges": {"M": 1.37, "X": -1.47}, "gap_at_Γ_eV": {"r²SCAN+rVV10": 2.74, "PBE0-D3(BJ)": 4.85}}, "before the top": {"distances_Å": {"M–X": 1.97, "M–Y": 2.26, "Y–H": 0.98, "X–H": 3.14}, "Bader_charges": {"M": 1.37, "X": -1.48, "Y": -1.2, "H": 0.65}, "other_bonds_changed": {"made": {"O–Zn": 4, "Zn–O(Y)": 1}, "parted": {"O–Zn": 4, "O–Zn(M)": 1}}, "gap_at_Γ_eV": {"r²SCAN+rVV10": 2.82, "PBE0-D3(BJ)": 4.92}}, "top": {"distances_Å": {"M–X": 3.35, "M–Y": 3.07, "Y–H": 1.25, "X–H": 1.18}, "Bader_charges": {"M": 1.37, "X": -1.47, "Y": -1.23, "H": 0.66}, "other_bonds_changed": {"made": {"O–Zn": 5, "O–Zn(M)": 1, "Zn–O(Y)": 1}, "parted": {"O–Zn": 2, "O–Zn(M)": 1}}, "gap_at_Γ_eV": {"r²SCAN+rVV10": 2.85, "PBE0-D3(BJ)": 4.96}}, "products": {"distances_Å": {"M–X": 3.01, "M–Y": 1.97, "Y–H": 2.24, "X–H": 0.98}, "Bader_charges": {"M": 1.37, "X": -1.44, "Y": -1.2, "H": 0.65}, "Y's_neighbours_Å": "C 1.42, Zn 1.97, Zn 1.97", "other_bonds_changed": {"made": {"O–Zn": 6, "O–Zn(M)": 1, "Zn–O(Y)": 1}, "parted": {"O–Zn": 4, "O–Zn(M)": 1}}, "gap_at_Γ_eV": {"r²SCAN+rVV10": 2.87, "PBE0-D3(BJ)": 4.96}}, "rates": {"25 °C": {"log10_prefactor_per_s": 15.2, "log10_rate_once_there_per_s": 7.8, "log10_rate_at_1_bar_per_s": 7.8, "its_range_over_the_methods": [6.7, 7.9]}, "400 °C": {"log10_prefactor_per_s": 13.8, "log10_rate_once_there_per_s": 10.5, "its_range_over_the_methods": [6.4, 10.1]}, "900 °C": {"log10_prefactor_per_s": 13.4, "log10_rate_once_there_per_s": 11.5, "its_range_over_the_methods": [5.2, 7.5]}}}}, {"cell": 3, "atoms_M_and_X": [92, 64], "chosen_for": "a low top", "outcome": "The path has one saddle. The barrier counts from another minimum of the molecule's, which lies 0.14 eV under the path's start. The molecule rests on another atom than M, and the barrier includes its move from there, where it may split more easily. With the rest of the film held, the reacting atoms have no unstable vibration at the top, so their softest stands in for it, and any rate is rougher. M and X stay bonded in the products.", "over_the_free_gas_and_the_bare_film_eV": {"before the top": {"r²SCAN+rVV10": -1.15, "r²SCAN": -0.65, "rev-vdW-DF2": -0.8, "PBE0-D3(BJ)": -1.01}, "top": {"r²SCAN+rVV10": -0.64, "r²SCAN": -0.13, "rev-vdW-DF2": -0.33, "PBE0-D3(BJ)": -0.45}, "products": {"r²SCAN+rVV10": -0.69, "r²SCAN": -0.18, "rev-vdW-DF2": -0.34, "PBE0-D3(BJ)": -0.52}}, "barrier_eV": {"r²SCAN+rVV10": 0.51, "r²SCAN": 0.52, "rev-vdW-DF2": 0.47, "PBE0-D3(BJ)": 0.56}, "r²SCAN+rVV10": {"zero-point_energies_to_add_eV": {"before the top": 0.11, "top": 0.01, "products": 0.07}, "film_relaxed_lower_by_eV": 0.13, "bare_film": {"M's_neighbours_Å": "O 1.94, O 1.96, O 2.03, O 2.06", "X's_neighbours_Å": "Si 1.61, Zn 1.94, Zn 2.15", "angles_at_X_from_M_degrees": [91, 164], "distances_Å": {"M–X": 1.94}, "Bader_charges": {"M": 1.38, "X": -1.5}, "gap_at_Γ_eV": {"r²SCAN+rVV10": 2.66, "PBE0-D3(BJ)": 4.8}}, "before the top": {"distances_Å": {"M–X": 2.01, "M–Y": 2.52, "Y–H": 0.99, "X–H": 2.79}, "Bader_charges": {"M": 1.39, "X": -1.49, "Y": -1.2, "H": 0.66}, "Y's_neighbours_Å": "H 0.99, C 1.45, Zn 2.14", "other_bonds_changed": {"made": {"O–Zn": 4, "Zn–O(Y)": 1}, "parted": {"O–Zn": 2}}, "gap_at_Γ_eV": {"r²SCAN+rVV10": 2.82, "PBE0-D3(BJ)": 4.94}}, "top": {"distances_Å": {"M–X": 2.14, "M–Y": 2.39, "Y–H": 1.4, "X–H": 1.08}, "Bader_charges": {"M": 1.39, "X": -1.5, "Y": -1.2, "H": 0.66}, "other_bonds_changed": {"made": {"O–Zn": 6, "Zn–O(Y)": 1}, "parted": {"O–Zn": 2, "O(X)–Zn": 1}}, "gap_at_Γ_eV": {"r²SCAN+rVV10": 2.79, "PBE0-D3(BJ)": 4.92}}, "products": {"distances_Å": {"M–X": 2.2, "M–Y": 2.13, "Y–H": 1.67, "X–H": 1.01}, "Bader_charges": {"M": 1.39, "X": -1.49, "Y": -1.2, "H": 0.66}, "Y's_neighbours_Å": "C 1.42, Zn 2.00, Zn 2.13", "other_bonds_changed": {"made": {"O–Zn": 6, "Zn–O(Y)": 1}, "parted": {"O–Zn": 2, "O(X)–Zn": 1}}, "gap_at_Γ_eV": {"r²SCAN+rVV10": 2.81, "PBE0-D3(BJ)": 4.93}}, "rates": {"25 °C": {"log10_prefactor_per_s": 14.0, "log10_rate_once_there_per_s": 5.4, "log10_rate_at_1_bar_per_s": 5.4, "its_range_over_the_methods": [4.5, 6.0], "free_energy_of_reaction_eV": -0.06}, "400 °C": {"log10_prefactor_per_s": 13.1, "log10_rate_once_there_per_s": 9.3, "log10_rate_at_1_bar_per_s": 7.5, "its_range_over_the_methods": [3.7, 7.5], "free_energy_of_reaction_eV": 0.67}, "900 °C": {"log10_prefactor_per_s": 12.8, "log10_rate_once_there_per_s": 10.6, "log10_rate_at_1_bar_per_s": 5.6, "its_range_over_the_methods": [3.5, 5.6], "free_energy_of_reaction_eV": 1.6}}}}, {"cell": 3, "atoms_M_and_X": [110, 53], "chosen_for": "a low top", "outcome": "By DFT, the molecule splits at another bond first, so only these products are given, as DFT relaxed them from the potential's. In the settled film from which these energies count, M and X have parted with no gas.", "over_the_free_gas_and_the_bare_film_eV": {"products": {"r²SCAN+rVV10": -0.84, "r²SCAN": -0.34, "rev-vdW-DF2": -0.43, "PBE0-D3(BJ)": -0.69}}, "r²SCAN+rVV10": {"zero-point_energies_to_add_eV": {"products": 0.08}, "film_relaxed_lower_by_eV": 0.22, "bare_film": {"M's_neighbours_Å": "O 1.87, O 1.90, O 1.90", "X's_neighbours_Å": "Si 1.62, Zn 1.93, Zn 2.04", "angles_at_X_from_M_degrees": [65, 113, 139], "distances_Å": {"M–X": 3.34}, "Bader_charges": {"M": 1.32, "X": -1.47}, "gap_at_Γ_eV": {"r²SCAN+rVV10": 2.67, "PBE0-D3(BJ)": 4.8}}, "products": {"distances_Å": {"M–X": 3.2, "M–Y": 1.96, "Y–H": 2.54, "X–H": 1.02}, "Bader_charges": {"M": 1.34, "X": -1.49, "Y": -1.2, "H": 0.69}, "Y's_neighbours_Å": "C 1.41, Zn 1.96, Zn 1.97", "other_bonds_changed": {"made": {"O–Zn": 4, "Zn–O(Y)": 1}, "parted": {"O–Zn": 2}}, "gap_at_Γ_eV": {"r²SCAN+rVV10": 2.81, "PBE0-D3(BJ)": 4.91}}, "rates": {"25 °C": {"free_energy_of_reaction_eV": -0.19}, "400 °C": {"free_energy_of_reaction_eV": 0.56}, "900 °C": {"free_energy_of_reaction_eV": 1.53}}}}], "run_times": ["r²SCAN+rVV10 relaxation of the film alone, in VASP, 3 runs (112 atoms): 537 to 803 s each on 16 vCPUs (AMD EPYC, Intel Xeon).", "a search for the reaction's paths with the learned potential PET-MAD and D3(BJ), 3 runs (118 atoms): 5,835 to 12,948 s each on 8 vCPUs (AMD EPYC, Intel Xeon).", "r²SCAN+rVV10 search for the saddle and its two sides, in VASP, with the learned potential PET-MAD choosing the steps, 6 runs (118 atoms): 2,516 to 4,990 s each on 16 vCPUs (AMD EPYC, Intel Xeon).", "r²SCAN+rVV10 relaxation of the products, in VASP, with the learned potential PET-MAD choosing the steps, 6 runs (118 atoms): 396 to 938 s each on 16 vCPUs (AMD EPYC, Intel Xeon).", "single points in r²SCAN+rVV10, then rev-vdW-DF2, then r²SCAN, then PBE0-D3(BJ), in VASP, 21 runs (6 to 118 atoms): 226 to 4,845 s each on 16 vCPUs (AMD EPYC, Intel Xeon).", "r²SCAN+rVV10 vibrations of the reacting atoms, by finite differences, in VASP, 22 runs (112 to 118 atoms): 1,312 to 8,541 s each on 16 vCPUs (AMD EPYC, Intel Xeon).", "r²SCAN+rVV10 single points with no spin, opposed spins and as a triplet, in VASP, 11 runs (118 atoms): 1,015 to 5,166 s each on 16 vCPUs (AMD EPYC, Intel Xeon).", "r²SCAN+rVV10 relaxation of the film once the gas is taken out, in VASP, with the learned potential PET-MAD choosing the steps, 6 runs (112 atoms): 554 to 3,810 s each on 16 vCPUs (AMD EPYC, Intel Xeon).", "r²SCAN+rVV10 relaxation and vibrations of the free gas, in VASP (6 atoms): 964 s on 16 vCPUs (AMD EPYC)."]}